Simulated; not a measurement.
{"formula": "LaBiF6", "space_group": "Amm2", "property": "Pockels effect", "method": {"name": "r²SCAN perturbation theory for χ⁽²⁾, the Raman tensors, the Born charges and the vibrations at Γ, in a clamped cell at 0 K and at low optical frequency", "program": "The DFT code, with our own scripts for combining those by Veithen, Gonze and Ghosez's formula", "known_error": "In our tests of χ⁽²⁾, from which the electrons' part follows, on 17 crystals with gaps over 1.5 eV in r²SCAN, a main entry was typically 15% from the one measured with infrared light and at worst 3 times it, in NaNO₂, and small entries were far rougher."}, "notes": ["The electrons' response keeps r²SCAN's own gap, which is about 5.7 eV on its k-mesh, though a mesh can miss the band edges. The electrons' part of r doesn't rest on the vibrations, and is given for its own best directions.", "If spin–orbit coupling, which this response leaves out, makes the real gap narrower than r²SCAN's is without it, the electrons' response is probably larger.", "Where a cation has a lone pair, as Pb, Bi and Sn can, r²SCAN can greatly overstate the polar distortion, as it did in PbTiO₃ and Sn₂P₂S₆.", "The tests that give the known error had no compound of Bi.", "The remaining notes are on the crystal's structure and ground state.", "Without spin–orbit coupling, the gap in r²SCAN of a compound of Pb, Bi or Po can be far wider than the real one, as it is in PbTe and Bi₂Te₃.", "With spin–orbit coupling a gap in r²SCAN is usually too narrow, so it needn't be nearer the real one than the gap without."], "values": {"largest_r_pm_per_V": null, "largest_n3r_pm_per_V": null, "largest_n3r_over_the_permittivity_along_the_field_pm_per_V": null, "largest_electrons_part_pm_per_V": 0.35, "refractive_indices_for_light_polarised": {"along a": 1.751, "along b": 1.778, "along c": 1.703}}, "structure": {"cell": {"a": 7.31, "b": 3.891, "c": 7.818}, "sites": [["La", "2a", 0, 0, 0], ["Bi", "2b", 0.5, 0, 0.4684], ["F", "2a", 0, 0, 0.6919], ["F", "2b", 0.5, 0, 0.752], ["F", "4c", 0.1796, 0, 0.3885], ["F", "4c", 0.3282, 0, 0.0594]], "relaxed_in": "r²SCAN", "starting_structure": "a calculated one, made by putting other elements into a structure from the Materials Project or the Crystallography Open Database and relaxing it with the learned potential PET-OMat"}, "ground_state": {"method": "r²SCAN", "program": "dft", "energy_above_hull_meV_per_atom": 22, "magnetic_order": "none"}, "notes_on_the_results": {"notes": ["No r is given. A vibration at Γ is imaginary, at 27i cm⁻¹, so in r²SCAN the crystal would distort, unless zero-point motion or heat holds it. The ions' response is given only at a minimum. That vibration's kinetic energy is 53% Bi, 29% F and 17% La. Moving the atoms along the vibration at 27i cm⁻¹ would lower the space group to Pm."]}, "run_times": {"this_property": ["r²SCAN DFPT Raman tensors and χ⁽²⁾ with their ground state (8 atoms, 48 k-points, 108-point k-mesh for the density and further k-points of its own for the field's response): 26 s on 16 vCPUs (AMD EPYC).", "r²SCAN DFPT Γ-point phonons, permittivity and Born charges with their ground state (8 atoms, 108 k-points, further k-points of its own for the field's response): 18 s on 16 vCPUs (AMD EPYC).", "Together these used 12 vCPU-minutes."]}}